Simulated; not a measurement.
{"property": "XPS core-level shifts at a defect", "host": "Hf₀.₅Zr₀.₅O₂ in hafnia's polar orthorhombic form, with Hf and Zr in alternate (001) planes", "formula": "HfZrO4", "space_group": "Pc", "defect": "C on a site of O next to La on a site of Zr", "symbol": "C_O–La_Zr(-1)", "charge": -1, "series": ["Core-level shifts of C in Hf₀.₅Zr₀.₅O₂ in hafnia's polar orthorhombic form, with Hf and Zr in alternate (001) planes", "Core-level shifts of the host's atoms around a guest on a site of O next to La on a site of Zr in Hf₀.₅Zr₀.₅O₂ in hafnia's polar orthorhombic form, with Hf and Zr in alternate (001) planes"], "method": "Every value is calculated by DFT, and not measured, in the plane-wave PAW program VASP 6.6.1. The cell has 144 sites, on a lattice from r²SCAN in our DFT code, with one mean-value k-point, a cutoff of 410 eV and the PAW files C, Hf_sv_GW, La, O and Zr_sv. The start is the lowest state of this charge in an earlier search of many sites, shapes and spins, in r²SCAN and HSE06. Its relaxation is in the meta-GGA r²SCAN, as a closed shell. That state's bonds, charges and core levels are used to choose at most three atoms, within 5.5 Å of the defect. On that structure, r²SCAN, the screened hybrid HSE06 and the GGA PBEsol give each one's binding energy as the difference of two total energies (ΔSCF), without and with a whole core hole. Its electron leaves the cell, the valence electrons relax, and the atoms and the other core electrons are held. The hole has no spin, and there is no spin–orbit coupling. Such an energy holds a constant of the PAW file, so only its shift is given, from a reference in the same supercell. Our own code aligns each cell with the perfect one by its far atoms' core levels, and takes out the potential of a charged defect's images, as Kumagai and Oba's point charges (Phys. Rev. B 89, 195205) in the crystal's calculated static permittivity. Bader charges are from critic2, with the smooth valence density summed in the whole density's basins, so they can differ from all-electron ones. The warm-ups start from neutral atoms' density, which in a charged cell draws a harmless warning from VASP's mixer (BRMIX).", "definitions": "A positive shift is to a higher binding energy. It's that between two peaks of one sample, with one Fermi level, in the limit of few defects. A defect that moves the Fermi level also moves all the peaks together, which isn't counted. A charged defect's own potential is counted, with no screening by free carriers or by a nearby defect of the other sign. The initial-state part is from the Kohn–Sham core level in the ground state, and the screening part is the rest, which is negative where the electrons screen the hole better than at the reference. The final state is the one that an SCF with a closed shell reached, and there are no satellites, widths or intensities. Few atoms lie beside a dilute defect, so a shift doesn't show that its peak could be seen. A small v is a vacancy.", "lab_check": "This method missed its lab check, whose mark was a mean miss of 25%. On 36 shifts of a host's atom with one or two known bonds changed, r²SCAN's mean miss was 0.63 eV, or 56% of the measured shifts' mean size (59% in HSE06 and 52% in PBEsol). Of the 34 that were measured at 0.3 eV or more, it gave 33 the right sign and 1 almost no shift, but it gave the smaller shift of Si–H in silicon the wrong sign. All are lines of O, C, Si, Ge or As, so no metal's line was checked, and none was measured at a lone defect in a bulk crystal. They are of the same bond at a surface, at an interface or in a film, where its strain, screening and charge differ. Our shift was too large in 13 of the 14 where our defect was charged (mostly O–H), and too small in 15 of the 22 where it was neutral. On 6 shifts between two forms of a guest, mostly in heavily doped or implanted samples, r²SCAN's mean miss was 2.55 eV (89%), with every sign right. Most of that miss is from two shifts in SiO₂ between forms of opposite charge, which it made about 2.5 times too large.", "known_error": "In our tests in r²SCAN, a cell about twice as large moved 35 shifts at 16 charged defects by a mean 0.02 eV (1.5% of their mean size) and at most 0.08, and 12 shifts at 6 neutral ones by a mean 0.04 eV (6%) and at most 0.15, at a deep defect in silicon. A cutoff of 600 eV with harder PAW files for the light elements moved 20 shifts by a mean 0.01 eV (0.7%). Like atoms' core levels in the perfect cells differ by up to 0.04 eV, and mostly by under 0.01, so a shift of under 0.1 eV means little. Searching 61 defects again, with three times the random moves, found a lower state at 7 of their 183 stable charges (4%).", "notes": ["La's own line isn't given, as charge that falls into its 4f shell splits that line."], "lines": [{"line": "C 1s", "atom": "C1", "which": "the defect's own C", "neighbours_in_r²SCAN": "1 O at 1.57 Å, 2 Hf at 2.12 to 2.36 Å, 1 Zr at 2.13 Å and 1 La at 2.47 Å", "Bader_charge_in_r²SCAN_e": -0.98, "against": "the line of C_O(-2) in the same crystal", "shift_eV": {"r²SCAN": 2.59, "HSE06": 2.66, "PBEsol": 2.47}, "agreement_between_methods": "The three methods agree on the sign. They span 0.19 eV, or 7% of their mean size.", "parts_in_r²SCAN_eV": {"initial_state": 2.31, "screening": 0.28}, "alignment_and_images_included_in_r²SCAN_eV": 0.2, "reference_sites_in_r²SCAN": [{"neighbours": "2 Hf at 2.09 to 2.15 Å, 2 Zr at 2.10 to 2.13 Å and 3 O at 2.63 to 2.64 Å", "Bader_charge_e": -1.77}]}, {"line": "O 1s", "atom": "O6", "which": "the O whose bonds the defect changes most, or one of several such, which is on or near a site of its own, 2.3 Å from the nearest part of the defect", "neighbours_in_r²SCAN": "1 Hf at 2.02 Å, 1 Zr at 2.06 Å and 1 La at 2.29 Å", "Bader_charge_in_r²SCAN_e": -1.3, "against": "the line of O on the same kind of site in the perfect crystal", "shift_eV": {"r²SCAN": -0.53, "HSE06": -0.55, "PBEsol": -0.49}, "shift_from_the_mean_line_of_all_its_sites_eV": {"r²SCAN": -0.75, "HSE06": -0.78, "PBEsol": -0.72}, "agreement_between_methods": "The three methods agree on the sign. They span 0.06 eV, or 11% of their mean size.", "parts_in_r²SCAN_eV": {"initial_state": -0.55, "screening": 0.02}, "alignment_and_images_included_in_r²SCAN_eV": -0.06, "reference_sites_in_r²SCAN": [{"share": 0.25, "neighbours": "2 Hf at 2.12 to 2.24 Å and 2 Zr at 2.15 to 2.26 Å", "Bader_charge_e": -1.34, "shift_from_the_mean_eV": 0.21}, {"share": 0.25, "neighbours": "2 Hf at 2.13 to 2.25 Å and 2 Zr at 2.13 to 2.26 Å", "Bader_charge_e": -1.34, "shift_from_the_mean_eV": 0.23}, {"share": 0.25, "neighbours": "2 Hf at 2.04 to 2.13 Å and 1 Zr at 2.17 Å", "Bader_charge_e": -1.32, "shift_from_the_mean_eV": -0.22}, {"is_this_atom's": true, "share": 0.25, "neighbours": "2 Zr at 2.04 to 2.16 Å and 1 Hf at 2.13 Å", "Bader_charge_e": -1.32, "shift_from_the_mean_eV": -0.22}]}, {"line": "Zr 3d", "atom": "Zr5", "which": "the Zr whose bonds the defect changes most, or one of several such, which is on or near a site of its own, 2.1 Å from the nearest part of the defect", "neighbours_in_r²SCAN": "6 O at 2.04 to 2.30 Å and 1 C at 2.13 Å", "Bader_charge_in_r²SCAN_e": 2.49, "against": "the line of Zr in the perfect crystal", "shift_eV": {"r²SCAN": -1.22, "HSE06": -1.29, "PBEsol": -1.12}, "agreement_between_methods": "The three methods agree on the sign. They span 0.17 eV, or 14% of their mean size.", "parts_in_r²SCAN_eV": {"initial_state": -0.93, "screening": -0.29}, "alignment_and_images_included_in_r²SCAN_eV": -0.06, "reference_sites_in_r²SCAN": [{"neighbours": "7 O at 2.04 to 2.26 Å", "Bader_charge_e": 2.67}]}], "structure_in_r²SCAN": {"shape": "One C lies 0.73 Å from a 4-fold site of O, with 1 O at 1.57 Å, 2 Hf at 2.12 to 2.36 Å, 1 Zr at 2.13 Å and 1 La at 2.47 Å. One La lies on a 7-fold site of Zr, with 7 O at 2.29 to 2.78 Å and 1 C at 2.47 Å. Those two atoms are 2.47 Å apart. The site of O that holds C is of kind 2 of 4, which has 2 Hf at 2.13 to 2.25 Å and 2 Zr at 2.13 to 2.26 Å in the perfect crystal.", "largest_force_eV_per_Å": 0.03, "triplet_above_the_closed_shell_at_this_structure_and_k_point_eV": 2.49, "nearest_and_most_shifted_atoms": {"columns": "atom, x, y and z (Å from the defect's middle), Bader charge (e), and initial-state shift (eV; C 1s, Hf 4f, O 1s and Zr 3d) from its own site in the perfect crystal, or for one of the defect's own atoms from its reference", "rows": ["C1 0.689 0.811 0.624 -0.98 +2.31", "La2 -0.688 -0.810 -0.624 +2.10 –", "O3 1.212 2.203 1.119 -1.20 +1.40", "Hf4 -0.811 1.597 1.895 +2.48 -0.84", "Zr5 1.895 1.526 -0.976 +2.49 -0.93", "O6 0.051 -2.709 -1.660 -1.30 -0.55", "Hf7 2.107 -0.741 1.699 +2.56 -0.34", "O8 -1.542 -1.886 1.330 -1.31 -0.39", "O9 0.824 0.249 -2.209 -1.32 -0.24", "O10 -2.290 0.559 0.619 -1.33 -0.33", "O11 -2.007 0.641 -2.126 -1.35 -0.47", "O12 -2.699 -1.893 -1.600 -1.31 -0.37", "O13 0.655 0.079 3.088 -1.33 -0.37", "O14 3.275 0.540 0.392 -1.34 -0.21", "O15 1.071 -2.345 0.888 -1.36 +0.07", "O16 0.025 2.590 -1.655 -1.31 -0.29", "Hf17 2.094 4.133 1.718 +2.65 +0.39"]}, "references": {"C_O(-2)": "One C lies on a 4-fold site of O, with 2 Hf at 2.09 to 2.15 Å, 2 Zr at 2.10 to 2.13 Å and 3 O at 2.63 to 2.64 Å. The site of O that holds C is of kind 1 of 4, which has 2 Hf at 2.12 to 2.24 Å and 2 Zr at 2.15 to 2.26 Å in the perfect crystal."}, "primitive_cell_Å": ["0.0000 5.0511 0.0000", "-0.0077 0.0000 5.0781", "5.2654 0.0000 -0.0080"], "supercell_matrix": [[-2, 1, -1], [1, -2, -1], [-1, -2, 1]], "nearest_image_Å": 12.5}, "run_times": ["r²SCAN relaxation in VASP, with core levels and a triplet's single point, 2 runs (144 atoms): 993 to 1,320 s each on 16 vCPUs (AMD EPYC).", "r²SCAN relaxation of the perfect cell in VASP, with core levels (144 atoms): 748 s on 16 vCPUs (AMD EPYC).", "r²SCAN single point in VASP, and its Bader charges in critic2, 3 runs (144 atoms): 243 to 341 s each on 16 vCPUs (AMD EPYC, Intel Xeon).", "r²SCAN single points without a core hole and with each, in VASP, from a semilocal warm-up, 4 runs (144 atoms): 470 to 1,071 s each on 16 vCPUs (AMD EPYC, Intel Xeon).", "HSE06 single point without a core hole, in VASP, from a semilocal warm-up, 3 runs (144 atoms): 1,276 to 2,181 s each on 16 vCPUs (AMD EPYC, Intel Xeon).", "HSE06 single point with a core hole, in VASP, from a semilocal warm-up, 9 runs (144 atoms): 953 to 1,866 s each on 16 vCPUs (AMD EPYC, Intel Xeon).", "PBEsol single points without a core hole and with each, in VASP, from a semilocal warm-up, 4 runs (144 atoms): 320 to 705 s each on 16 vCPUs (AMD EPYC).", "PBEsol single point without a core hole, in VASP, from a semilocal warm-up (144 atoms): 122 s on 16 vCPUs (AMD EPYC)."]}